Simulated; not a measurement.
{"fragment": "Mo(NH3)(CO)2", "formula": "MoC2H3NO2", "face": "β-Mo₂N(001)", "about": "Part of a network of reactions for the thermal atomic layer deposition of Mo2N on itself. The slab was cut from the crystal at rev-vdW-DF2's lattice (a = 4.244, c = 7.987 Å), and is 10.3 Å thick, with its lowest 67% of atoms held and Mo and N outermost. In rev-vdW-DF2 it had the lowest surface energy of 12 endings with the film's own formula, of 8 low-index faces that aren't polar, each in its smallest cell. In rev-vdW-DF2's tests of this slab with Cl, CO and an adatom, a finer k-mesh than the energies' moved an energy of adsorption by up to 0.03 eV (1.3%), a wider cell (where the site was the same) by 0.01 eV (0.4%), and more held layers by 0.01 eV (0.6%), where the percentages are of those energies' mean size. In rev-vdW-DF2 3.5% of the bulk crystal's phonon modes are imaginary, down to 125i cm⁻¹, so it may distort, though this slab didn't. By that functional's static energies this ending would take up more N wherever the film is stable, so a lone fragment here binds to a face that would probably be partly covered. Vibrations are taken on a rigid slab, so by the reduced mass the stretch of a bond to one of its N, other than H's, can be a quarter or more too low. The film is taken to be this form of the crystal, though it may grow in another, or be amorphous.", "method": "Plane-wave PAW DFT. rev-vdW-DF2 made the structures and vibrations, from starts that learned potentials proposed, and r²SCAN+rVV10, optB88-vdW and RPBE are single points on those structures. optB88-vdW is close kin to rev-vdW-DF2, so their agreement shows little, and RPBE has no dispersion, so it binds large fragments too weakly. A star marks what is adsorbed. Each fragment is alone in its cell on a clean face, where a film that grows is crowded and rough. Energies are electronic, with no zero-point energy unless they say so. The slab is Mo72N36, with its lowest 72 atoms held, in a cell of 1.08 nm² by 27.5 Å, with a dipole correction. Its k-mesh is 2×2 shifted for structures and 3×3 shifted for energies, which are extrapolated from a Gaussian smearing of 0.2 eV. Each energy had a search for lower electronic states. rev-vdW-DF2's also tested for a magnet, and the other methods have spin only where it found one. Free molecules and solids were relaxed in rev-vdW-DF2 too, in cells and meshes of their own, and each method has one cutoff for them and the slab. Atoms count as bonded within 1.22 times the sum of their covalent radii plus 0.1 Å, and hollows of different stacking aren't told apart. Wavenumbers are with the slab held still, so by the reduced mass the stretch of a bond to one of its atoms is too low, by up to about half where that atom is much the lighter.", "search": "The learned potential PET-MAD relaxed 112 starts, which were made by docking it at random sites. It then tried 96 changes to the lowest. Another learned potential relaxed 144 more starts. DFT relaxed 3 of the proposed structures.", "known_errors": ["Against 9 binding energies of H, O and small molecules on Ru, Rh and Ir, derived from measurements, the mean absolute error was 0.33 eV (29% of the mean size) in rev-vdW-DF2, 0.49 (43%) in r²SCAN+rVV10, 0.33 (29%) in optB88-vdW and 0.29 (25%) in RPBE. In rev-vdW-DF2, all of them were too strong. RPBE's error is mostly that of NH₃ and two alkanes, which it binds too weakly or not at all. In rev-vdW-DF2, 7 differences between them of over 0.2 eV (0.61 on average) were 25% off, and 100% had the right sign. So rev-vdW-DF2 missed our pass mark (0.2 eV and 25%, with differences under 50% off and 85% right in sign). Trends between faces are barely tested. No measured case had a halogen, a precursor or a large ligand, or was on Mo or a compound.", "In all 26 whole reactions that were checked against tabulated enthalpies (of metal halides, carbonyls and RuO₄), all four methods put the way from the gaseous precursor to the film too far uphill, by a mean 1.6 to 1.9 eV a molecule (47% to 57% of the mean size). Their spread doesn't show this error, and how it's shared among the steps is unknown.", "A random 75 early fragments were searched again, about three times as hard and from another seed. In rev-vdW-DF2 that found a state over 0.1 eV lower (3% of a mean formation energy) in 6 of them, by at most 0.8 eV. The larger ones among them had had about 50 to 65 starts on PET-MAD, where later ones have 112."], "first_starts_that_became_something_else_on_PET-MAD": {"Mo(NH3)(CO)* + CO*": 1}, "formation_energy_eV": {"reaction": "Mo(solid) + 2 CH4(g) + 2 H2O(g) + NH3(g) → Mo(NH3)(CO)2* + 6 H2(g)", "rev-vdW-DF2": 1.13, "r²SCAN+rVV10": 1.35, "optB88-vdW": 0.96, "RPBE": 2.99, "range": "2.03 eV, 126% of their mean size (0.39 eV without RPBE)", "signs": "agree"}, "in_rev-vdW-DF2": {"bonded": "Mo to 3 Mo and 1 N; C to 2 Mo (×2); O to 2 Mo (×2)", "bonds_to_the_slab_Å": {"Mo1–N(s)": [1.93], "Mo1–Mo(s)": [2.5, 2.84, 2.84], "C2–Mo(s)": [2.09, 2.41], "O3–Mo(s)": [2.2, 2.33], "C4–Mo(s)": [2.08, 2.4], "O5–Mo(s)": [2.2, 2.32]}, "own_bonds_Å": {"Mo1–C2": 2.04, "C2–O3": 1.34, "Mo1–C4": 2.04, "C4–O5": 1.34, "Mo1–N6": 2.29, "N6–H7": 1.02, "N6–H8": 1.03, "N6–H9": 1.02}, "bader_charge_e": -1.31, "bader_charges_e": {"Mo1": 1.17, "C2": -0.16, "O3": -1.13, "C4": -0.16, "O5": -1.13, "N6": -1.05, "H7": 0.38, "H8": 0.39, "H9": 0.38}, "work_function_eV": {"clean": 4.15, "with_it": 3.21}, "d_band_centre_of_the_bonded_atoms_when_clean_eV": -0.31, "largest_move_of_a_slab_atom_Å": 1.14, "wavenumbers_cm-1": "53 74 104 150 162 216 234 248 276 282 375 380 386 445 456 540 553 573 604 1107 1113 1190 1586 1599 3313 3414 3459", "poses_and_their_eV_above_it_on_the_structures_mesh": [["Mo to 3 Mo and 1 N; C to 2 Mo (×2); O to 2 Mo (×2)", 0.0], ["Mo to 3 Mo and 1 N; C to 2 Mo (×2); O to 2 Mo (×2)", 0.27], ["Mo to 4 Mo and 1 N; C to 1 Mo; C to 2 Mo; O to 1 Mo", 0.79]], "structure_Å": "Mo1 0.00 0.00 1.75; C2 0.70 1.81 1.11; O3 0.60 3.12 1.37; C4 -1.81 -0.71 1.12; O5 -3.13 -0.62 1.37; N6 -1.14 1.16 3.35; H7 -0.58 1.78 3.94; H8 -1.75 1.77 2.78; H9 -1.76 0.61 3.95; Mo(s) -0.86 0.84 -0.44; N(s) 1.21 -1.22 0.87; Mo(s) -0.75 -2.00 -0.13; Mo(s) 2.00 0.75 -0.13; Mo(s) 2.11 3.74 -0.30; Mo(s) -0.72 3.75 -0.28; Mo(s) -3.75 -2.10 -0.30; Mo(s) -3.78 0.73 -0.25"}, "notes_on_the_results": {"doubts": ["It moves an atom of the slab by 1.14 Å, so it doesn't simply lie on the face as that was cut."]}, "run_times": ["a search for a fragment's poses with the learned potential PET-MAD (117 atoms): 1,886 s on 16 vCPUs (Intel Xeon).", "relaxations with a learned potential, and not DFT (117 atoms): 31 s on one shared H100.", "rev-vdW-DF2 relaxation of a slab, 4 runs (108 to 117 atoms): 56 to 1,026 s each on 16 vCPUs (AMD EPYC, Intel Xeon).", "rev-vdW-DF2 single point on a slab, with a search for lower electronic states, 3 runs (108 to 117 atoms): 31 to 1,487 s each on 16 vCPUs (AMD EPYC, Intel Xeon).", "r²SCAN+rVV10 single point on a slab, with a search for lower electronic states, 2 runs (108 to 117 atoms): 227 to 346 s each on 16 vCPUs (AMD EPYC, Intel Xeon).", "optB88-vdW single point on a slab, with a search for lower electronic states, 2 runs (108 to 117 atoms): 95 to 208 s each on 16 vCPUs (Intel Xeon).", "RPBE single point on a slab, with a search for lower electronic states, 2 runs (108 to 117 atoms): 93 to 122 s each on 16 vCPUs (Intel Xeon).", "rev-vdW-DF2 force constants of an adsorbate by finite differences in the DFT code, 2 runs (117 atoms): 1,028 to 1,314 s each on 16 vCPUs (Intel Xeon)."]}